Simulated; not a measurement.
{"formula": "CsGaS2", "space_group": "C2/c", "property": "effective masses", "method": {"name": "r²SCAN+rVV10 without spin–orbit coupling or phonons, as the bare bands' conductivity masses, averaged over each edge's carriers at 300 K", "program": "The DFT code and BoltzTraP2 26.3.1", "known_error": "In our tests against HSE06 with spin–orbit coupling, r²SCAN's mean masses were 8% off for the electrons of 12 semiconductors and 13% off for the holes of nine, which were mostly too light."}, "notes": ["A carrier's mass is the harmonic mean over directions.", "The distance to the next band is the least at one k-point, among the states within 0.1 eV of the edge.", "Coordinates of k are in the reciprocal axes of the conventional cell.", "The remaining notes are on the crystal's structure and ground state.", "A real form can lie above another if it is made at high pressure or temperature. DFT can also misrank two forms, as r²SCAN puts rutile above anatase, and hcp Co above bcc.", "The gap in r²SCAN+rVV10 is typically 20 to 30% too narrow, by our tests."], "caution": "Some of these results are doubtful; see the notes after them.", "structure": {"cell": {"a": 7.338, "b": 12.148, "c": 5.9, "beta": 113.45}, "sites": [["Cs", "4e", 0, 0.1443, 0.25], ["Ga", "4e", 0, 0.5033, 0.25], ["S", "8f", 0.1829, 0.3983, 0.0956]], "relaxed_in": "r²SCAN+rVV10", "starting_structure": "a measured one from the Crystallography Open Database"}, "values": {"electron_mass_mₑ": 0.81, "electron_masses_by_direction_mₑ": {"at 5° from the normal to the ab plane": 0.45, "at 5° from a": 0.77, "along b": 6.5}, "electron_density_of_states_mass_mₑ": 2.2, "effective_density_of_conduction_states_at_300_K_per_cm3": 8.2e+19, "conduction_bottom_at": "near k = (0.67, 0, −0.34)", "distance_to_the_next_conduction_band_eV": 0.21, "hole_mass_mₑ": 2.7, "hole_masses_by_direction_mₑ": {"at 11° from the normal to the ab plane": 1.7, "at 11° from a": 2.2, "along b": 24}, "hole_density_of_states_mass_mₑ": 4.6, "effective_density_of_valence_states_at_300_K_per_cm3": 2.5e+20, "valence_top_at": "near k = (0, 0.5, 0)", "distance_to_the_next_valence_band_eV": 0.1}, "ground_state": {"method": "r²SCAN+rVV10", "program": "dft", "energy_above_hull_meV_per_atom": 26, "magnetic_order": "none"}, "notes_on_the_results": {"notes": ["HSE06 puts the conduction bottom at Γ, so the electrons' masses may differ from these.", "The remaining notes are on the crystal's structure and ground state.", "The crystal lies 26 meV per atom above another structure of this formula, one from OQMD in space group C2/c too but with its atoms arranged differently."]}, "run_times": {"this_property": ["r²SCAN+rVV10 single point with band energies, 7 runs (8 atoms, 36 k-points): from 6 s (bands at 2 k-points) to 40 s (bands at 298 k-points) on 4 vCPUs, summing to 2.8 min.", "BoltzTraP2, band interpolation and Boltzmann transport (8 atoms, 5 bands, 616 irreducible k-points): 29 s on 4 vCPUs (AMD EPYC).", "Together these used 13 vCPU-minutes."]}}